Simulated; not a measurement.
{"formula": "Sm9Sb5O5", "space_group": "P4/n", "property": "Mössbauer parameters", "of": {"nucleus": "121Sb"}, "method": {"name": "r²SCAN", "program": "our DFT code", "known_error": "In our tests its isomer shifts missed 16 measured ones by 0.5 mm/s on average, and its quadrupole couplings missed 83 measured ones of various elements, three of them Sb's, by 10% in the median."}, "notes": ["The parameters are for atoms at rest. Velocities are for the γ ray of 37.13 keV. The coupling is eQVzz, for the ground level's tabulated quadrupole moment Q of −543 mb (Stone, IAEA, INDC(NDS)-0833, 2021). A site's number counts its element's sites in the structure's order.", "The isomer shift is against InSb, from the density at the nucleus by a straight line that is fitted to the measured shifts of 16 sites. In our tests that line put InSb itself at +0.47 mm/s, and not at zero. How well it ranks similar crystals hasn't been tested. Any hyperfine field from the 4f moments of Sm is left out.", "Spin–orbit coupling is left out, which can move the gradients at and beside Sb. In our tests it moved some heavy elements' by next to nothing, and Bi's in Bi₂Se₃ by over half.", "The remaining notes are on the crystal's structure and ground state.", "Sm is calculated as trivalent, with its 4f electrons held in the core, so their moment and levels are left out. Its PAW file is pslibrary's, regenerated with an added f projector that was set by agreement with VASP.", "The ground state's values with spin–orbit coupling are our DFT code's without it, plus the changes that VASP finds in r²SCAN, since our DFT code can't add it with our PAW files that hold 4f electrons in the core."], "caution": "Some of these results are doubtful; see the notes after them.", "values": {"sites": {"Sb1": {"isomer_shift_mm_per_s": 1.43, "quadrupole_coupling_mm_per_s": 0.27}, "Sb2": {"isomer_shift_mm_per_s": 1.57, "quadrupole_coupling_mm_per_s": -1.21, "Vzz_1e21_V_per_m2": 2.77, "asymmetry": 0.15, "Vzz_axis": "towards a neighbouring Sm"}}, "mean_isomer_shift_mm_per_s": 1.54}, "structure": {"origin_choice": 2, "cell": {"a": 10.069, "c": 9.069}, "sites": [["Sm", "2c", 0.25, 0.25, 0.1701], ["Sm", "8g", 0.0238, 0.1679, 0.5013], ["Sm", "8g", 0.0454, 0.6464, 0.1572], ["Sb", "2c", 0.25, 0.25, 0.8168], ["Sb", "8g", 0.0537, 0.6536, 0.8007], ["O", "2c", 0.25, 0.25, 0.4339], ["O", "8g", 0.0248, 0.6295, 0.4116]], "relaxed_in": "r²SCAN", "starting_structure": "a measured one from the Crystallography Open Database"}, "ground_state": {"method": "r²SCAN", "program": "our DFT code", "energy_above_hull_meV_per_atom": 0, "magnetic_order_without_4f_moments": "none"}, "notes_on_the_results": {"notes": ["At Sb1, a coarser mesh of k-points changes the quadrupole coupling by 0.09 mm/s.", "So its gradient, in 10²¹ V/m², isn't given as a value: Vzz = −0.62 along c (along its bonds to O and Sm) and η = 0.", "At Sb2, a coarser mesh of k-points changes the quadrupole coupling by 0.10 mm/s.", "By Löwdin's projections, Sb1's valence shell holds 1.55 s and 4.00 p electrons, of which the p orbital along the axis of Vzz holds 1.36 electrons, and the two across it 1.32 each on average; Sb2's valence shell holds 1.55 s and 4.02 p electrons, of which the p orbital along the axis of Vzz holds 1.32 electrons, and the two across it 1.35 each on average. These counts move charge from anions to cations, so they compare only between sites with like neighbours, and to about 0.03 electron. In our tests an imbalance of under 0.2 electron followed the gradient poorly. In a few test crystals an s electron was worth about −19 mm/s of shift, and a p electron +1."]}, "run_times": {"this_property": ["Our DFT code, r²SCAN single point with electric field gradients, 2 runs (38 atoms): 29 s (54 k-points) and 44 s (108 k-points) on 16 vCPUs (AMD EPYC).", "Our DFT code, r²SCAN single point (38 atoms, 96 k-points): 61 s on 16 vCPUs (AMD EPYC).", "Together these used 36 vCPU-minutes."]}}